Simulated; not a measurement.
{"formula": "Rb2K2V2O7", "space_group": "C2/m", "property": "electric field gradients and quadrupole couplings", "method": {"name": "r²SCAN", "program": "dft", "known_error": "In our tests on 74 crystals, 83 quadrupole couplings of various elements lay typically 10% from the measured ones, and within 25% four times in five, though small ones can be far off."}, "notes": ["The gradients are for atoms at rest. Vzz is the tensor's principal value of largest size. A coupling is the size of eQVzz/h, for the isotope's tabulated quadrupole moment Q (Stone, IAEA, INDC(NDS)-0833, 2021). A site's number counts its element's sites in the structure's order.", "The remaining notes are on the crystal's structure and ground state.", "In a chromate or an alkali metal's vanadate, the gap in r²SCAN can be too wide, as four were by 15 to 23% in our tests."], "caution": "Some of these results are doubtful; see the notes after them.", "structure": {"cell": {"a": 10.415, "b": 6.255, "c": 7.39, "beta": 102.14}, "sites": [["Rb", "4i", 0.3271, 0, 0.2976], ["K", "2a", 0, 0, 0], ["K", "2c", 0, 0, 0.5], ["V", "4i", 0.3656, 0, 0.7991], ["O", "2b", 0, 0.5, 0], ["O", "4i", 0.2164, 0, 0.8531], ["O", "8j", 0.1139, 0.2799, 0.3227]], "relaxed_in": "r²SCAN", "starting_structure": "a calculated one, made by putting other elements into a structure from the Materials Project or the Crystallography Open Database and relaxing it with the learned potential PET-OMat"}, "values": {"sites": {"Rb": {"Vzz_1e21_V_per_m2": -2.81, "asymmetry": 0.61, "isotope": "87Rb", "quadrupole_coupling_size_MHz": 9.08, "highest_NQR_line_MHz": 4.81}, "K1": {"Vzz_1e21_V_per_m2": -2.22, "asymmetry": 0.17, "isotope": "39K", "quadrupole_coupling_size_MHz": 3.24, "highest_NQR_line_MHz": 1.63}, "K2": {"Vzz_1e21_V_per_m2": 3.61, "asymmetry": 0.52, "isotope": "39K", "quadrupole_coupling_size_MHz": 5.27, "highest_NQR_line_MHz": 2.75}, "V": {"Vzz_1e21_V_per_m2": 4.21, "asymmetry": 0.33, "Vzz_axis": "at 66° to its shortest bond (to O)", "isotope": "51V", "quadrupole_coupling_size_MHz": 5.3, "highest_NQR_line_MHz": 1.12}, "O1": {"Vzz_1e21_V_per_m2": 4.57, "asymmetry": 0.03, "isotope": "17O", "quadrupole_coupling_size_MHz": 2.83, "highest_NQR_line_MHz": 0.849}, "O2": {"Vzz_1e21_V_per_m2": -2.02, "asymmetry": 0.92, "isotope": "17O", "quadrupole_coupling_size_MHz": 1.25, "highest_NQR_line_MHz": 0.335}, "O3": {"Vzz_1e21_V_per_m2": -2.08, "asymmetry": 0.96, "isotope": "17O", "quadrupole_coupling_size_MHz": 1.29, "highest_NQR_line_MHz": 0.343}}}, "ground_state": {"method": "r²SCAN", "program": "dft", "energy_above_hull_meV_per_atom": 0, "magnetic_order": "none"}, "notes_on_the_results": {"notes": ["By Löwdin's projections, V's d orbitals hold 3.34 electrons, and dxy + dx²−y² − (dxz + dyz)/2 − dz² is +0.16, with z along the axis of Vzz. These counts move charge from anions to cations, so they compare only between sites with like neighbours, and to about 0.03 electron. A positive imbalance makes Vzz more positive, but uneven p orbitals, which aren't counted, often outweigh it.", "Where the asymmetry is near 1, Vzz's sign and axis say little."]}, "run_times": {"this_property": ["r²SCAN single point with electric field gradients (13 atoms, 180 k-points): 23 s on 4 vCPUs (Intel Xeon).", "r²SCAN single point (13 atoms, 180 k-points): 30 s on 4 vCPUs (Intel Xeon).", "Together these used 3.5 vCPU-minutes."]}}